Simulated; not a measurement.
{"formula": "Au2SnSb", "space_group": "P4/mmm", "property": "electric field gradients and quadrupole couplings", "method": {"name": "r²SCAN", "program": "dft", "known_error": "These runs use's own PAW data, which differ from the ground state's."}, "notes": ["The gradients are for atoms at rest. Vzz is the tensor's principal value of largest size. A coupling is the size of eQVzz/h, for the isotope's tabulated quadrupole moment Q (Stone, IAEA, INDC(NDS)-0833, 2021). A site's number counts its element's sites in the structure's order.", "Spin–orbit coupling is left out, which can move the gradients at and beside Au, Sn and Sb. In our tests it moved some heavy elements' by next to nothing, and Bi's in Bi₂Se₃ by over half."], "caution": "Some of these results are doubtful; see the notes after them.", "values": {"sites": {"Au1": {"Vzz_1e21_V_per_m2": 8.09, "asymmetry": 0.0, "Vzz_axis": "along c (towards a neighbouring Sn)", "isotope": "197Au", "quadrupole_coupling_size_MHz": 107, "highest_NQR_line_MHz": 53.5}, "Au2": {"Vzz_1e21_V_per_m2": -4.98, "asymmetry": 0.0, "Vzz_axis": "along c (towards a neighbouring Sb)", "isotope": "197Au", "quadrupole_coupling_size_MHz": 65.8, "highest_NQR_line_MHz": 32.9}, "Sn": {"Vzz_1e21_V_per_m2": 1.3, "asymmetry": 0.0}, "Sb": {"Vzz_1e21_V_per_m2": 3.07, "asymmetry": 0.0, "isotope": "121Sb", "quadrupole_coupling_size_MHz": 40.3, "highest_NQR_line_MHz": 12.1}}}, "structure": {"cell": {"a": 4.025, "c": 5.704}, "sites": [["Au", "1a", 0, 0, 0], ["Au", "1d", 0.5, 0.5, 0.5], ["Sn", "1b", 0, 0, 0.5], ["Sb", "1c", 0.5, 0.5, 0]], "relaxed_in": "r²SCAN", "starting_structure": "a calculated one from the Alexandria database"}, "ground_state": {"method": "r²SCAN", "program": "dft", "energy_above_hull_meV_per_atom": 30, "magnetic_order": "none"}, "notes_on_the_results": {"notes": ["By Löwdin's projections in the DFT code, Au1's d orbitals hold 9.61 electrons, and dxy + dx²−y² − (dxz + dyz)/2 − dz² is 0.00, with z along the axis of Vzz; Au2's d orbitals hold 9.62 electrons, and dxy + dx²−y² − (dxz + dyz)/2 − dz² is 0.00, with z along the axis of Vzz. These counts move charge from anions to cations, so they compare only between sites with like neighbours, and to about 0.03 electron. A positive imbalance makes Vzz more positive, but uneven p orbitals, which aren't counted, often outweigh it.", "The gradient at Au1 and Au2 is less sure than the known error says. Those of linear gold(I) were 11 to 38% too small, and those of square-planar gold(III) up to 1.9 mm/s off, most of all where the measured one is near zero.", "At Sn and Sb, a coarser mesh of k-points may change the gradient by up to a quarter, or by 0.04 × 10²¹ V/m² where it is small.", "The remaining notes are on the crystal's structure and ground state.", "The crystal's relaxation began in space group Pmc2_1 with 8 atoms in the primitive cell, and ended within 0.03 Å of the higher symmetry of space group P4/mmm."]}, "run_times": {"this_property": ["r²SCAN single point with electric field gradients (4 atoms, 10,976 k-points): 79 s on 4 vCPUs (Intel Xeon).", "r²SCAN single point with electric field gradients on a coarser k-mesh as a check (4 atoms, 4,000 k-points): 62 s on 4 vCPUs (Intel Xeon).", "r²SCAN single point (4 atoms, 2,268 k-points): 19 s on 4 vCPUs (AMD EPYC).", "Together these used 11 vCPU-minutes."]}}